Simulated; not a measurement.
{"formula": "Cu2MoBr6", "space_group": "C2/m", "property": "magnetic ordering temperature, exchange couplings and magnons", "method": {"name": "r²SCAN linear response, with a classical Monte Carlo", "program": "The DFT code and UppASD 6.0.2"}, "notes": ["These values belong to the calculated collinear order, which may well not be the real one, and another order would have others.", "The spins are turned slightly, with all the electrons free to relax, and the energy is mapped on E = −Σ J e·e over pairs of unit vectors, so a positive J favours parallel spins.", "The response leaves out the U with which the crystal was relaxed.", "The model leaves out anisotropy, which can hold a collinear order against a small gain.", "The Curie–Weiss temperature is much rougher than an ordering temperature, and can have the wrong sign where couplings compete.", "A coupling's neighbours are the number of such pairs that an atom of its first site has, on average.", "An element's sites are numbered as they come in the structure.", "The remaining notes are on the crystal's structure and ground state.", "r²SCAN binds monovalent Cu in halides too weakly against divalent Cu and the metal, by 0.3 to 0.5 eV for each Cu atom in our tests against measurement. So it makes the real CuCl, CuBr and CuI unstable, and halides with less Cu too stable.", "r²SCAN+U+rVV10 can choose the wrong magnetic order, or give one to a crystal that really has none."], "caution": "Some of these results are doubtful; see the notes after them.", "values": {"curie_temperature_K": null, "mean_field_temperature_K": null, "curie_weiss_temperature_K": -20, "model_keeps_the_order": false, "magnon_bandwidth_meV": null, "mean_spins_with_what_they_induce_μB": {"Cu": 0.48, "Mo": 2.87}, "chief_couplings": [{"pair": "Cu–Cu", "distance_Å": 2.95, "neighbours": 1, "spins": "parallel", "J_meV": 1.63}, {"pair": "Cu–Cu", "distance_Å": 4.33, "neighbours": 2, "spins": "parallel", "J_meV": 1.39}, {"pair": "Cu–Cu", "distance_Å": 7.1, "neighbours": 2, "spins": "parallel", "J_meV": 1.99}, {"pair": "Cu–Cu", "distance_Å": 8.45, "neighbours": 2, "spins": "parallel", "J_meV": 1.14}, {"pair": "Cu–Mo", "distance_Å": 3.55, "neighbours": 2, "spins": "half opposed", "J_meV": -1.52}, {"pair": "Cu–Mo", "distance_Å": 6.73, "neighbours": 2, "spins": "half opposed", "J_meV": -0.81}, {"pair": "Mo–Mo", "distance_Å": 6.45, "neighbours": 2, "spins": "opposed", "J_meV": -2.71}]}, "structure": {"cell": {"a": 6.501, "b": 11.625, "c": 6.454, "beta": 105.29}, "sites": [["Cu", "4g", 0, 0.127, 0], ["Mo", "2c", 0, 0, 0.5], ["Br", "4i", 0.2718, 0, 0.2651], ["Br", "8j", 0.2109, 0.1613, 0.7562]], "relaxed_in": "r²SCAN+U+rVV10 (U = 2.7 eV on Mo)", "starting_structure": "a calculated one from the Alexandria database"}, "ground_state": {"method": "r²SCAN+U+rVV10", "program": "dft", "energy_above_hull_meV_per_atom": 56, "magnetic_order": "ferrimagnetic", "kind_of_order_is_decided_in_this_method": false}, "notes_on_the_results": {"notes": ["An oxide or a halide without a gap is often a false metal, whose couplings can be far from the real crystal's.", "In this calculation it is a metal. The moments on Br2 (0.10 μB) and Br1 (0.13 μB) count as induced, and not as spins. Induced moments are by Hirshfeld's partitioning.", "All of one atom's couplings add up to: Cu +14.8, Mo +4.65 meV. In such a sum each counts as positive where it favours this order. The model fades them out between 12 and 24 Å, and each sum is of the faded ones, though the chief couplings are given whole. Couplings that aren't listed change these sums markedly. In the model, parallel spins lie 5.4 meV per spin above this order, with the structure held.", "Cooled in UppASD, the model ends in another collinear order, 3.1 meV per spin below this order. That gain is 35.2% of the cooled state's energy. In that state the Cu–Mo pairs at 3.55 Å that are parallel in this order have a mean cosine of −1.00, and the Mo–Mo pairs at 6.45 Å that are opposed in this order have a mean cosine of +1.00.", "In a classical Monte Carlo (UppASD) the cooled state orders at 62 K, against 73 K in mean field. Since that state isn't the collinear order that was calculated, neither of its temperatures is given as a value. Couplings from small turns may not hold so far from the calculated order, so they suggest only that turning some spins would lower it. Pairs with the small moments of Cu carry 87% of the couplings. Such moments change their size as they turn, which the model leaves out, so the temperatures are rough. In a ferrimagnet the Curie–Weiss temperature describes only the susceptibility far above the transition, and says little about the transition itself.", "The response is on a k-mesh of 196 points, with a smearing of 0.1 eV.", "A metal's distant couplings converge slowly. In our test on 142 metals of up to 16 atoms, by the force theorem, a k-mesh 1.5 times as fine, with the couplings faded out by 36 Å, changed the mean-field temperature by a median 1%. It changed those stiffnesses and magnon speeds that we would give as values by a median 3%, and one in ten by over 14%, and it reversed the order's stability against small turns in 9 of the metals.", "The remaining notes are on the crystal's structure and ground state.", "The crystal's relaxation moved far from the starting structure.", "The crystal's relaxation began in space group C2/c with 18 atoms in the primitive cell, and ended within 0.03 Å of the higher symmetry of space group C2/m.", "The magnetic order is undecided, since the lowest states are too close to rank with confidence.", "The crystal comes out as a metal with its U, which suits insulators: a U favours moments, and an order of charges or orbitals that would open a gap can be missed."]}, "run_times": {"this_property": ["r²SCAN single point (18 atoms, 36 k-points, spin-polarised, light settings): 37 s on 16 vCPUs (Intel Xeon).", "r²SCAN single point with exchange couplings (18 atoms, 196 k-points, spin-polarised): 22 min on 16 vCPUs (Intel Xeon).", "UppASD, classical Heisenberg Monte Carlo temperature scan with the model's ground state (6 spins and 2,222 couplings per cell, supercells of some thousands of spins): 5.0 min on 2 vCPUs (AMD EPYC).", "Together these used 6.2 vCPU-hours."]}}